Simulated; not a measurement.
{"formula": "GaTaO4", "space_group": "P2/c", "property": "core-level shift in X-ray photoemission", "of": {"line": "O 1s", "reference": "IrO₂, in space group 136"}, "method": {"name": "r²SCAN without spin–orbit coupling, with a core electron taken out of one atom in a supercell of 48 atoms, and the valence electrons relaxed (ΔSCF). Our own script subtracts the reference crystal's result", "program": "VASP 6.6.1, with our DFT code and pydefect 0.10.1 for a charged supercell's images", "known_error": "In our tests on 16 lines of oxides with a gap, 11 shifts were 0.4 to 1.5 eV above the measured ones, by 1.1 on average, and the others, which were Ti's and those of the narrow-gap Bi₂O₂Se, were up to 0.8 below them."}, "notes": ["The hole leaves the supercell charged. The screening part includes a correction of +0.56 eV for its periodic images, with the electrons' permittivity of 4.5 to 4.9 that our DFT code gives in r²SCAN.", "Counted from the valence band's top, as the known error's measurements of such crystals are too, a shift tells as much of that top as of the atom's charge. Counted from the Fermi level, as most spectra are, the line would lie higher by up to that top's real distance from the conduction band. The top is r²SCAN's, whose error differs between kinds of state, so a small shift between two crystals with unlike tops may be the functional's.", "The sites of O are numbered as the structure lists them, and a value without a site is the mean over its atoms.", "A positive shift is a higher binding energy than the reference's. The initial-state part is from the level's depth in the ground state, and the screening part is positive where the hole is screened less well than in the reference. Satellites, vibrations and surfaces are left out.", "The level's depth is from the crystal's own cell, and the screening part from two runs of the supercell with the same settings, with the hole and without. There the hole's atom is a species of its own, and the others may have softer PAW files.", "The reference was calculated at its measured structure.", "The remaining notes are on the crystal's structure and ground state.", "In a wide-gap oxide of Ti, V, Nb, Ta, Mo or W, the gap in r²SCAN is typically 0 to 15% below the measured edge of absorption, by our tests."], "structure": {"cell": {"a": 4.595, "b": 5.574, "c": 4.966, "beta": 90.53}, "sites": [["Ga", "2e", 0, 0.1617, 0.25], ["Ta", "2f", 0.5, 0.6797, 0.25], ["O", "4g", 0.229, 0.1139, 0.9206], ["O", "4g", 0.2718, 0.386, 0.4194]], "relaxed_in": "r²SCAN", "starting_structure": "a calculated one from the Materials Cloud three-dimensional crystals database, as copied in the data set Massive Atomic Diversity"}, "values": {"binding_energy_from_the_valence_band_top_eV": 528.08, "binding_energy_shift_eV": -1.92, "initial_state_part_eV": -3.5, "screening_part_eV": 1.58, "binding_energy_from_the_valence_band_top_by_site_eV": {"O1": 528.1, "O2": 528.06}, "binding_energy_shift_by_site_eV": {"O1": -1.9, "O2": -1.94}, "initial_state_part_by_site_eV": {"O1": -3.47, "O2": -3.52}, "screening_part_by_site_eV": {"O1": 1.58, "O2": 1.58}, "counted_from": "the valence band's top", "reference_counted_from": "the Fermi level"}, "ground_state": {"method": "r²SCAN", "program": "our DFT code", "energy_above_hull_meV_per_atom": 0, "magnetic_order": "none"}, "run_times": {"this_property": ["Our DFT code, r²SCAN DFPT permittivity and Born charges with their ground state (12 atoms, 72 k-points, further k-points of its own for the field's response): 9 s on 16 vCPUs (AMD EPYC).", "pydefect, image-charge correction: 1 s on 4 vCPUs (AMD EPYC).", "Its runs, timed or not, include those on its reference."]}}